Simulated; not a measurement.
{"formula": "Er2SiO4Se", "space_group": "Pbcm", "property": "effective masses", "method": {"name": "r²SCAN without spin–orbit coupling or phonons, as the bare bands' conductivity masses, averaged over each edge's carriers at 300 K", "program": "Our DFT code and BoltzTraP2 26.3.1", "known_error": "We have no test with 4f electrons in the core, and in our tests against HSE06 with spin–orbit coupling, r²SCAN's mean masses were 8% off for the electrons of 12 semiconductors and 13% off for the holes of nine, which were mostly too light."}, "notes": ["A carrier's mass is the harmonic mean over directions.", "The distance to the next band is the least at one k-point, among the states within 0.1 eV of the edge.", "Real 4f levels, which are left out, can lie within the gap, and then take the place of a band edge.", "The remaining notes are on the crystal's structure and ground state.", "Er is calculated as trivalent, with its 4f electrons held in the core, so their moment and levels are left out. Its PAW file is pslibrary's, regenerated with an added f projector that was set by agreement with VASP.", "The gap in r²SCAN is usually too narrow, but the 4f levels that are left out, above all Pr's and Tb's, can really lie inside a wide gap, and make the real one narrower still."], "structure": {"cell": {"a": 5.948, "b": 6.859, "c": 10.692}, "sites": [["Er", "4c", 0.1079, 0.25, 0], ["Er", "4d", 0.368, 0.5272, 0.25], ["Si", "4c", 0.6126, 0.25, 0], ["O", "8e", 0.2229, 0.5674, 0.0317], ["O", "8e", 0.4446, 0.2414, 0.6212], ["Se", "4d", 0.0751, 0.871, 0.25]], "relaxed_in": "r²SCAN", "starting_structure": "a calculated one from the Materials Project"}, "values": {"electron_mass_mₑ": 1.5, "electron_masses_by_direction_mₑ": {"along a": 1.4, "along c": 1.4, "along b": 1.9}, "electron_density_of_states_mass_mₑ": 3.5, "effective_density_of_conduction_states_at_300_K_per_cm3": 1.6e+20, "conduction_bottom_at": "Γ", "distance_to_the_next_conduction_band_eV": 0.0, "hole_mass_mₑ": 0.92, "hole_masses_by_direction_mₑ": {"along b": 0.32, "along c": 16, "along a": 19}, "hole_density_of_states_mass_mₑ": 3.9, "effective_density_of_valence_states_at_300_K_per_cm3": 1.9e+20, "valence_top_at": "Γ", "distance_to_the_next_valence_band_eV": 0.0}, "ground_state": {"method": "r²SCAN", "program": "our DFT code", "energy_above_hull_meV_per_atom": 2, "magnetic_order_without_4f_moments": "none"}, "run_times": {"this_property": ["Our DFT code, r²SCAN single point with band energies, 6 runs (32 atoms, 24 k-points): from 17 s (bands at 30 k-points) to 57 s (bands at 320 k-points) on 16 vCPUs (AMD EPYC), summing to 4.0 min.", "Our DFT code, r²SCAN single point with band energies (32 atoms, 24 k-points, bands at 1 k-point): 20 s on 4 vCPUs (AMD EPYC).", "BoltzTraP2, band interpolation and Boltzmann transport (32 atoms, 6 bands, 675 irreducible k-points): 10 s on 4 vCPUs (Intel Xeon).", "Together these used 65 vCPU-minutes."]}}